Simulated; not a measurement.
{"formula": "Mg6In2Sn", "space_group": "P4_2/mnm", "property": "orbital make-up of the electronic states", "method": {"name": "r²SCAN, with Löwdin's projections of the states", "program": "our DFT code", "known_error": "In our tests on 61 crystals, our DFT code and VASP agreed within 0.05 eV on a centre and 1 point on a share nine times in ten, but another choice of orbitals often changes a share by 10 to 60% of itself, and typically moves a centre by 0.1 eV, or by 0.3 for an early metal's d and 0.7 for a metal's p."}, "notes": ["Our DFT code projects the states on free atoms' orbitals, made orthogonal by Löwdin's method, and our own script averages over energy, so counts and shares are approximate.", "A shell's centre is the mean energy of the middle 80% of its filled states, over all its element's atoms, and its marks are the means around their 10% and 90% points. Its count includes its share of the bonds, so a formally empty shell has one too.", "Energies are from the Fermi level, and states are counted down to −17 eV. A shell may have gaps between its marks, so its centre is a mean and needn't be a level. Weight in a distant band can pull a mark far out, and the centre too.", "Densities of states are of both spins, and are converged to about 5%, except beside narrow peaks and in dips. Those at the Fermi level are averaged over about 0.1 eV, so beside a steep edge they take in its tail.", "These states are calculated without spin–orbit coupling, which would split In 5p and Sn 5p."], "caution": "Some of these results are doubtful; see the notes after them.", "structure": {"cell": {"a": 9.515, "c": 4.534}, "sites": [["Mg", "4f", 0.347, 0.347, 0], ["Mg", "8i", 0.0104, 0.3326, 0], ["In", "4g", 0.3146, 0.6854, 0], ["Sn", "2a", 0, 0, 0]], "relaxed_in": "r²SCAN", "starting_structure": "a calculated one from the Alexandria database"}, "values": {"filled_shells": {"In 5s": {"electrons_per_atom": 1.6, "centre_eV": -5.51, "lower_mark_eV": -8.0, "upper_mark_eV": -1.6}, "In 5p": {"electrons_per_atom": 3.2, "centre_eV": -2.75, "lower_mark_eV": -5.9, "upper_mark_eV": -0.6}, "Sn 5s": {"electrons_per_atom": 1.7, "centre_eV": -7.13, "lower_mark_eV": -9.3, "upper_mark_eV": -2.0}, "Sn 5p": {"electrons_per_atom": 3.4, "centre_eV": -2.95, "lower_mark_eV": -6.3, "upper_mark_eV": -0.8}}, "states_at_the_fermi_level_per_eV_per_atom": 0.43, "mean_states_per_eV_per_atom_in_ranges_from_the_fermi_level": {"−1.5 to 0 eV": 0.36, "−0.3 to 0 eV": 0.44, "0 to 0.3 eV": 0.36, "0 to 1.5 eV": 0.41}, "shares_at_the_fermi_level_percent": {"In 5p": 30, "Sn 5p": 11, "In 5s": 5, "Sn 5s": 3, "the rest": 51}, "states_at_the_fermi_level_per_eV_per_atom_of_its_element": {"In 5s": 0.092, "In 5p": 0.59, "Sn 5s": 0.12, "Sn 5p": 0.43}}, "ground_state": {"method": "r²SCAN", "program": "our DFT code", "energy_above_hull_meV_per_atom": 80, "magnetic_order": "none"}, "notes_on_the_results": {"notes": ["Within 1.5 eV of the Fermi level the density of states, per eV and atom and averaged over about 0.1 eV, is highest (0.45) at −0.20 eV. Within 1.5 eV of the Fermi level it is lowest (0.30) at −1.10 eV.", "The rest of the states lies in shells that aren't named, such as most elements' outer s, or in no orbital, as between the atoms. At the Fermi level it is so large that the named shells are a poor description. Most metals' empty p shells aren't projected on, so their neighbours' counts and shares take in part of that weight."]}, "run_times": {"this_property": ["Our DFT code, r²SCAN single point with density of states (18 atoms, 128 k-points, 735-point k-mesh for the density of states): 50 s on 16 vCPUs (Intel Xeon)."]}}